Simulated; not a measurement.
{"formula": "MnGa", "space_group": "C2/m", "property": "relaxed structure and formation energy", "method": {"name": "r²SCAN", "program": "dft", "known_error": "On magnetic metals in our tests, it missed measured formation enthalpies by 0.08 eV per atom and volumes by 2% on average. Its competing phases and elements may have used any of our builds. Put on one zero, their energies agreed within 0.13 meV per atom in nine of ten, but about one magnetic run in fifty ended in another state."}, "notes": ["A learned potential took the relaxation's first steps, and DFT finished it. No distortion of lower symmetry was looked for, except any that an order of spins or orbitals brings, so the crystal may be unstable against one.", "The hull is built from a list of measured and predicted phases of these elements, in the same method. Most of those were relaxed by a learned potential and then loosely by DFT, which in a few left the potential's cell as it was.", "In our tests the cohesive energies of 22 transition metals missed by 0.4 eV per atom on average, and a compound carries its elements' errors in proportion.", "The states at the Fermi level are averaged over about 0.1 eV.", "A label such as Mn1 counts that element's sites, in the structure's order.", "The formation energy is relative to antiferromagnetic δ-Mn (lower in r²SCAN than its usual form) and α-Ga.", "r²SCAN can give a metal moments that are too large, or that the real one lacks, and can choose the wrong order.", "r²SCAN's large moments on Mn made several metals' volumes over 5% too large in our tests."], "values": {"formation_energy_eV_per_atom": -0.187, "energy_above_hull_meV_per_atom": 49, "cohesive_energy_eV_per_atom": 3.22, "band_gap_eV": 0.0, "states_at_fermi_level_per_eV_per_atom": 0.37, "unenhanced_sommerfeld_coefficient_mJ_per_K2_per_mol_of_atoms": 0.88, "density_g_per_cm3": 7.24, "volume_Å3_per_atom": 14.3, "magnetic_order": "antiferromagnetic", "kind_of_order_is_decided_in_this_method": true, "net_moment_μB_per_formula_unit": 0.0, "dimensions_of_bonding": 3, "is_polar": false, "nearest_neighbours_Å": {"Mn–Ga": 2.62}, "neighbours": {"Mn1": "8 Ga (4 at 2.66, 2 at 2.68 and 2 at 2.71 Å) and 4 Mn (1 at 2.77, 1 at 2.81 and 2 at 2.82 Å) [cuboctahedron]", "Mn2": "7 Ga at 2.62 to 2.79 Å and 5 Mn (3 at 2.81 and 2 at 2.82 Å) [cuboctahedron]", "Ga1": "7 Mn at 2.62 to 2.79 Å and 5 Ga (2 at 2.79, 2 at 2.82 and 1 at 2.84 Å) [cuboctahedron]", "Ga2": "8 Mn (4 at 2.66 and 4 at 2.68 Å) and 4 Ga (1 at 2.81, 2 at 2.82 and 1 at 2.84 Å) [cuboctahedron]"}, "lowest_mixture_of_other_formulas": [{"formula": "Mn6Ga5", "space_group": "P6_3/mmc", "share_of_atoms": 0.786, "formation_energy_eV_per_atom": -0.187, "structure_is_by_analogy": true}, {"formula": "MnGa2", "space_group": "P4/mmm", "share_of_atoms": 0.214, "formation_energy_eV_per_atom": -0.163, "structure_is_from": "Alexandria"}], "energy_above_that_mixture_meV_per_atom": -5}, "structure": {"cell": {"a": 17.987, "b": 2.82, "c": 4.512, "beta": 90.32}, "sites": [["Mn", "4i", 0.0608, 0, 0.1895], ["Mn", "4i", 0.1848, 0, 0.5709], ["Ga", "4i", 0.3135, 0, 0.9193], ["Ga", "4i", 0.4379, 0, 0.3097]], "relaxed_in": "r²SCAN", "before_relaxation": {"source": "a calculated one from the Alexandria database", "space_group": "C2/m", "cell": {"a": 17.783, "b": 2.733, "c": 4.479, "beta": 92.49}, "sites": [["Mn", "4i", 0.06, 0, 0.19], ["Mn", "4i", 0.1834, 0, 0.5892], ["Ga", "4i", 0.3138, 0, 0.8974], ["Ga", "4i", 0.4377, 0, 0.3073]]}}, "notes_on_the_results": {"notes": ["The crystal lies 49 meV per atom above another structure of this formula, one from the Materials Project in space group P4/mmm. That structure has a formation energy of −0.236 eV per atom and 14.1 Å³ per atom, and is listed with 2 atoms in its primitive cell. On its own mesh of k-points, that structure's gap is zero in r²SCAN. The Materials Project or the COD lists a sample in that space group."]}, "run_times": {"relaxation_and_ground_state": ["The learned potential PET-OMat, first guess at the structure, which DFT may not use (8 atoms): 7 s on 4 vCPUs (Intel Xeon).", "r²SCAN single point (8 atoms, 80 k-points, spin-polarised): 10 s on 4 vCPUs (Intel Xeon).", "r²SCAN single point, 30 runs (spin-polarised): from 7 s (8 atoms, 450 k-points, light settings) to 20 s (16 atoms, 240 k-points, light settings) on 16 vCPUs, summing to 6.0 min.", "r²SCAN relaxation, 5 runs (spin-polarised): from 21 s (16 atoms, 180 k-points, 7 steps) to 79 s (16 atoms, 200 k-points, 9 steps) on 16 vCPUs (AMD EPYC), summing to 3.9 min.", "r²SCAN single point with band energies (16 atoms, 384 k-points, bands at 315 k-points, spin-polarised): 57 s on 16 vCPUs (AMD EPYC).", "Together these used 2.9 vCPU-hours."]}}